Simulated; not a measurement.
{"material": "amorphous In₇₂Ga₂₃Zn₅ oxide", "family": "amorphous oxide semiconductors", "design": {"base": "In", "second": "Zn", "second_percent": 5, "third": "Ga", "third_percent": 23, "fourth": null, "fourth_percent": 0}, "nominal_atomic_percent": {"Ga": 9.29, "In": 29.09, "O": 59.6, "Zn": 2.02}, "method": "One cell of this glass, which learned potentials quenched from the melt and DFT then relaxed. One cell's values scatter about the glass's. Springs kept the hot anions from pairing. So fast a quench leaves more disorder than a real glass has, and the composition may really crystallise or unmix. VASP then calculated the cells in r²SCAN+rVV10 at one k-point, without spin. A cell counts as relaxed if no force is over 0.15 eV/Å. A learned potential proposes how the ions follow a strain or a field, and directions in which it slides are pinned. That can leave one cell's modulus a fifth too high. The moduli are Voigt's averages, an upper bound. Neighbours are counted within 1.32 times the cation's usual distance to its three nearest anions, and their means are over the cations. The mean bond length averages each kind of bond's median. The formation energy is from the elements' crystals and molecules, whose runs had their own cutoff and k-meshes, with no correction. The electrons' responses are plain r²SCAN's. ε∞ is from our DFT code, by perturbation theory on a 3×3×3 mesh, with the cells as VASP had relaxed them. The ions' part of κ is VASP's, with Born charges from a finite field at one k-point. The spectrum is VASP's, of independent electrons on a 3×3×3 mesh, with the empty bands raised by HSE06's shift. Tauc's line is fitted where α is 30,000 to 200,000 per cm, and no gap is given where it ends well below the cells' lowest transitions. The index is at 633 nm, from our DFT code's ε∞, with that spectrum's dispersion.", "check_against_measurements": {"summary": "Against measurements on dense films and bulk glasses of oxides and oxynitrides, this method's mean error, and its root-mean-square error in a change, were: density 1% low and 5% (45 cases); Young's modulus 18% low and 21% (29 cases); index 1% high and 3% (34 cases); dielectric constant κ 3% low and 37% (76 cases); Tauc gap 13% low and 23% (31 cases, and 1 with no value). Over amorphous materials of all sorts, they were 1% high and 2% for 50 bond lengths, and 1% high and 13% for 53 coordination numbers. No formation energy or thermal conductivity was compared. Those cases had ε∞ from VASP's finite field at one k-point, so the index and κ with our DFT code's ε∞ haven't been compared with measurements.", "properties": {"density": {"bar": "met", "least_change_taken_as_resolved": "12%"}, "Young's modulus": {"bar": "missed, with an error in a change of 21% (23% among films), against a bar of 11% and 64% for predicting no change", "least_change_taken_as_resolved": "26%"}, "refractive index": {"bar": "missed, with an error in a change of 4.1% among films, against a bar of 3.5% and 19% for predicting no change", "least_change_taken_as_resolved": "7%"}, "dielectric constant κ": {"bar": "missed, with an error in a change of 37% (45% among films), against a bar of 15% and 90% for predicting no change", "least_change_taken_as_resolved": "57%"}, "mean bond length": {"bar": "missed, with an error in a change of 2.7% among films, against a bar of 2% and 22% for predicting no change", "least_change_taken_as_resolved": "4%"}, "mean coordination number": {"bar": "missed, with an error in a change of 13% (15% among films), against a bar of 10% and 69% for predicting no change", "least_change_taken_as_resolved": "17%"}}}, "atoms_in_the_cell": {"Ga": 9, "In": 29, "O": 59, "Zn": 2}, "density_g_per_cm3": 6.454, "youngs_modulus_gpa": 114.492, "mean_coordination": 5.3, "mean_bond_length_angstrom": 2.108, "formation_energy_ev_per_atom": -1.801, "static_dielectric_constant": 14.628, "refractive_index": 2.153, "bulk_modulus_gpa": 113.565, "shear_modulus_gpa": 42.978, "electronic_dielectric_constant": 4.352, "hse06_gap_between_levels_at_gamma_ev": 2.297, "failures": [], "structure_from_the_learned_potential": {"cubic_cell_side_angstrom": 10.919, "positions_angstrom": {"Ga": [[6.923, 8.769, 10.867], [5.024, 0.12, 0.143], [8.439, 7.446, 2.688], [4.963, 10.185, 5.041], [1.24, 3.316, 4.269], [9.573, 3.371, 9.063], [4.972, 1.688, 8.279], [6.531, 7.71, 4.886], [1.776, 8.417, 7.15]], "In": [[7.511, 3.064, 6.613], [10.397, 0.284, 7.782], [9.208, 7.696, 6.757], [2.154, 0.048, 9.707], [0.022, 10.255, 1.135], [5.755, 6.196, 1.291], [8.511, 5.356, 0.336], [0.43, 3.046, 1.186], [4.796, 8.916, 7.976], [9.766, 1.734, 4.507], [3.105, 8.186, 10.801], [0.999, 5.763, 9.009], [7.68, 10.797, 6.18], [3.846, 5.478, 6.116], [4.251, 5.171, 9.415], [10.102, 8.304, 9.702], [2.287, 0.355, 5.989], [5.673, 3.034, 0.477], [8.399, 0.674, 10.592], [6.979, 6.041, 8.126], [1.827, 3.056, 7.219], [6.57, 4.402, 3.774], [3.289, 4.428, 2.423], [4.485, 2.422, 4.967], [10.838, 9.255, 4.119], [0.39, 6.808, 1.572], [7.62, 10.517, 2.845], [3.367, 7.632, 3.483], [2.755, 0.724, 2.213]], "O": [[9.353, 1.574, 9.062], [1.198, 1.185, 0.521], [0.079, 10.237, 9.665], [2.167, 2.692, 2.77], [9.623, 3.588, 10.916], [3.697, 1.847, 6.874], [10.343, 6.32, 10.544], [10.131, 7.486, 4.98], [0.855, 9.745, 6.154], [1.351, 7.564, 3.348], [0.849, 1.882, 5.448], [2.459, 7.168, 5.954], [0.266, 4.722, 4.989], [4.345, 0.22, 9.222], [4.944, 3.214, 9.289], [7.024, 4.343, 1.54], [9.079, 9.721, 7.258], [3.261, 10.189, 0.52], [1.348, 4.924, 1.616], [0.994, 8.442, 0.38], [8.26, 3.486, 4.625], [2.643, 6.307, 10.092], [4.363, 4.674, 0.683], [2.739, 4.807, 7.87], [7.555, 7.33, 0.961], [9.906, 8.577, 2.2], [6.409, 0.373, 4.471], [6.427, 1.363, 7.198], [6.499, 1.332, 10.496], [4.093, 7.394, 1.542], [5.011, 3.231, 3.138], [4.931, 6.538, 7.72], [10.502, 2.993, 3.093], [0.264, 3.922, 8.401], [8.56, 7.233, 8.656], [5.708, 4.03, 5.821], [7.738, 8.679, 3.856], [3.956, 5.718, 3.96], [3.723, 9.818, 6.405], [8.184, 4.228, 8.165], [6.305, 10.038, 1.196], [3.638, 0.53, 4.273], [6.26, 9.197, 6.367], [9.135, 0.475, 1.58], [9.217, 10.712, 4.352], [6.428, 5.605, 10.118], [7.434, 6.619, 6.095], [5.0, 8.573, 4.162], [2.774, 3.732, 5.321], [5.359, 8.528, 9.938], [2.7, 8.942, 8.701], [1.428, 1.066, 7.977], [8.432, 9.539, 10.234], [9.429, 5.884, 2.358], [1.08, 10.573, 2.946], [4.347, 1.528, 1.129], [9.069, 1.555, 6.452], [0.319, 7.471, 7.939], [6.717, 6.412, 3.37]], "Zn": [[0.896, 6.484, 5.004], [9.642, 4.694, 3.84]]}}, "structure_relaxed_by_dft": {"cubic_cell_side_angstrom": 10.899, "positions_angstrom": {"Ga": [[6.945, 8.755, 10.855], [5.019, 0.094, 0.137], [8.42, 7.432, 2.703], [4.936, 10.153, 5.04], [1.24, 3.305, 4.246], [9.559, 3.365, 9.045], [4.962, 1.684, 8.266], [6.517, 7.695, 4.884], [1.804, 8.404, 7.112]], "In": [[7.509, 3.077, 6.598], [10.378, 0.287, 7.761], [9.2, 7.688, 6.756], [2.148, 0.045, 9.68], [10.897, 10.247, 1.128], [5.736, 6.196, 1.292], [8.5, 5.334, 0.342], [0.439, 3.039, 1.182], [4.786, 8.915, 7.974], [9.739, 1.74, 4.487], [3.083, 8.161, 10.783], [0.996, 5.748, 8.974], [7.659, 10.792, 6.163], [3.864, 5.456, 6.092], [4.239, 5.165, 9.398], [10.104, 8.287, 9.686], [2.262, 0.351, 5.959], [5.651, 3.023, 0.486], [8.39, 0.714, 10.599], [6.962, 6.052, 8.126], [1.823, 3.054, 7.177], [6.555, 4.402, 3.759], [3.297, 4.4, 2.443], [4.52, 2.375, 4.956], [10.799, 9.236, 4.112], [0.387, 6.789, 1.568], [7.6, 10.516, 2.849], [3.347, 7.614, 3.486], [2.747, 0.7, 2.197]], "O": [[9.324, 1.567, 9.035], [1.193, 1.181, 0.508], [0.099, 10.216, 9.62], [2.171, 2.664, 2.752], [9.605, 3.559, 0.009], [3.691, 1.828, 6.846], [10.33, 6.286, 10.514], [10.088, 7.454, 4.962], [0.83, 9.719, 6.131], [1.336, 7.546, 3.344], [0.839, 1.876, 5.435], [2.48, 7.142, 5.907], [0.267, 4.697, 5.022], [4.34, 0.189, 9.184], [4.896, 3.2, 9.288], [7.015, 4.327, 1.536], [9.045, 9.709, 7.247], [3.249, 10.156, 0.522], [1.35, 4.913, 1.649], [0.979, 8.428, 0.382], [8.247, 3.494, 4.609], [2.625, 6.28, 10.084], [4.345, 4.67, 0.697], [2.74, 4.797, 7.838], [7.553, 7.302, 0.96], [9.874, 8.583, 2.199], [6.37, 0.408, 4.467], [6.417, 1.378, 7.174], [6.479, 1.326, 10.458], [4.085, 7.407, 1.546], [5.028, 3.186, 3.122], [4.915, 6.545, 7.697], [10.489, 3.0, 3.084], [0.271, 3.905, 8.376], [8.522, 7.268, 8.665], [5.701, 4.029, 5.813], [7.721, 8.689, 3.868], [4.025, 5.715, 3.935], [3.664, 9.762, 6.393], [8.175, 4.244, 8.152], [6.298, 10.016, 1.216], [3.616, 0.501, 4.254], [6.226, 9.208, 6.362], [9.117, 0.526, 1.612], [9.186, 10.698, 4.357], [6.396, 5.59, 10.099], [7.421, 6.613, 6.103], [4.99, 8.548, 4.147], [2.802, 3.721, 5.268], [5.373, 8.526, 9.929], [2.697, 8.906, 8.699], [1.432, 1.071, 7.955], [8.48, 9.546, 10.297], [9.427, 5.872, 2.35], [1.064, 10.558, 2.946], [4.326, 1.519, 1.109], [9.056, 1.572, 6.439], [0.322, 7.451, 7.899], [6.734, 6.411, 3.367]], "Zn": [[0.881, 6.466, 5.004], [9.633, 4.702, 3.844]]}}, "run_times": ["r²SCAN response to a field in our DFT code, 4 runs (99 atoms): 26 to 34 s each on one H100."]}